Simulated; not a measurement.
{"material": "A free film of tetragonal (P4₂/nmc) ZrO2 with (112) faces, 8 layers of cations thick, with its lattice free, bare", "series": ["A free film of tetragonal (P4₂/nmc) ZrO2 with (112) faces, 8 layers of cations thick, bare. What changes is the strain.", "A free film of a compound in the phase tetragonal (P4₂/nmc) with (112) faces, 8 layers of cations thick, with its lattice free, bare. What changes is the compound.", "A free film of ZrO2 with faces that come from the fluorite cube's {110}, 8 layers of cations thick, with its lattice free, bare. What changes is the phase and its face."], "method": "Plane-wave PAW DFT in VASP 6.6.1, with static nuclei and a 600 eV cutoff, on a neutral periodic film of Zr16O32 with 14 Å of vacuum and a dipole correction. It was cut from the crystal's r²SCAN+rVV10 structure (indexed on a cell of 3.595, 3.595 and 5.204 Å at 90.0°, 90.0° and 90.0°), with a face of 5.084 × 7.275 Å at 90.0°. Energies are on a 2×1 k-mesh that is shifted off Γ. Levels are on a 2×2 one with Γ, which can miss a band's edge, and so are HSE06's energies, as differences from r²SCAN+rVV10's. One-shot HSE06 is HSE06's energy and levels on r²SCAN+rVV10's orbitals, without self-consistency. There is no vibrational energy, substrate or electrode. It began as the film that was found at that lattice with the help of the learned potential PET-MAD, whose search is in its own record, and r²SCAN+rVV10 then relaxed its atoms and its face's cell, with steps from PET-MAD. Areas are those before that, and its bonds are compared with the crystal's with that strain undone. That ended out of its phase, so it also freed 2 other forms from that lattice. This one ended lowest, and came from the first start. Every atom was free, with no symmetry. The other functionals' values are single points on that structure and on its crystal's. By our own marks, a film keeps its phase if at most a twentieth of its middle layers' bonds break, as few are new, and as vectors they lie within 0.3 Å of the crystal's on average, and keep 40% of the differences between their lengths. A bond that moves by over 1.2 Å counts as broken.", "known_errors": ["r²SCAN+rVV10's bare surface energies, as means over Wulff shapes, against 17 measured on oxides, nearly all by calorimetry on powders: 28% off on average (our mark is 25%), and 7 are too large in size; the changes between them are 79% off (mark 50%), and 37 of 49 go the right way. This missed our marks. The measurements disagree too: monoclinic ZrO2 has 3.45 J/m² by its heat of solution (Radha et al., 2009), and 1.93 by that of adsorbing water (Drazin and Castro, 2015).", "r²SCAN+rVV10's shifts of the outer atoms, against 18 from diffraction on TiO2, Al2O3, MgO and ZnO: 64% off on average (our mark is 40%), and 12 are too large in size; 16 of 18 have the right sign. This missed our marks.", "The crystals' ionisation energies in HSE06, one-shot or self-consistent, against 9 from photoemission on oxides and GaN: 7% off on average (our mark is 10%), and 3 are too large in size; the changes between them are 71% off (mark 50%), and 24 of 27 go the right way. This missed our marks.", "A search with twice the effort, from another seed, found a lower form, by over 0.02 J/m², in 0 of 40 bare films that keep their phase. The largest gain was 0.00 J/m², or 0% of their mean surface energy.", "The records give the forms so found, but a film with no such start may have missed as much.", "In PBEsol, Quantum ESPRESSO's energies for each area differ from VASP's by 1.1% on average, in 82 of our bare films.", "On average over the 319 of our bare ZrO2 films that had both, one-shot HSE06 differs from self-consistent HSE06 by 0.2% in the energy for each area, +0.05 eV (+0.6%) in the ionisation energy and +0.12 eV (+2.4%) in the gap."], "doubts": ["Some of these results are doubtful; see the notes after them."], "thickness_at_the_crystal's_density_nm": 1.45, "energies": {"about": "The film's energy over that of its crystal, for the area of its two faces, so it's their mean.", "excess_energy_J_per_m2": {"r²SCAN+rVV10": 1.318, "r²SCAN": 1.055, "PBEsol": 0.948, "LDA": 1.217, "one-shot HSE06": 0.897, "HSE06": 0.901, "spread_as_percent_of_the_main_value": 32}, "the_compound's_usual_phase": "monoclinic (P2₁/c)", "the_film's_energy_over_that_phase's_crystal_meV_per_cation": {"r²SCAN+rVV10": 441.1, "r²SCAN": 384.3, "PBEsol": 352.2, "LDA": 405.8, "one-shot HSE06": 355.6, "HSE06": 355.3}, "its_own_crystal's_part_of_that_meV_per_cation": {"r²SCAN+rVV10": 60.9, "r²SCAN": 79.8, "PBEsol": 78.7, "LDA": 54.7, "one-shot HSE06": 96.6, "HSE06": 95.3}}, "r²SCAN+rVV10_stress": {"principal_strains_percent": [4.41, -9.26], "energy_gained_by_freeing_the_lattice_meV_per_cation": 170.7}, "levels_eV": {"the_top's_vacuum_over_the_bottom's": {"r²SCAN+rVV10": 0.0, "r²SCAN": 0.0, "PBEsol": 0.0, "LDA": 0.0, "HSE06": 0.0}, "about_the_edges": "Against the vacuum beside each face. The film's own edges are its last filled and first empty levels, wherever in the film they lie.", "the_film's_own_edges": {"r²SCAN+rVV10": {"top": {"ionisation_energy": 7.08, "electron_affinity": 2.81}, "bottom": {"ionisation_energy": 7.07, "electron_affinity": 2.81}, "gap": 4.27}, "one-shot HSE06": {"top": {"ionisation_energy": 7.82, "electron_affinity": 2.37}, "bottom": {"ionisation_energy": 7.81, "electron_affinity": 2.37}, "gap": 5.45}, "HSE06": {"top": {"ionisation_energy": 7.78, "electron_affinity": 2.42}, "bottom": {"ionisation_energy": 7.77, "electron_affinity": 2.41}, "gap": 5.36}}}, "r²SCAN+rVV10_structure": {"about": "Coordinations are Hoppe's effective ones, with their weighted bond lengths. An anion's charge is Bader's, with its hydrogens'. A face's anions are those down to 1.2 Å under its outer layer of cations.", "space_group_within_0.05_A": "P2_1", "its_cut_leaves_two_like_faces": true, "the_crystal": {"coordination": 6.7, "bond_A": 2.156, "bader_charge_e": 2.69, "anions": ["8 O on 4 cations at 2.23 Å, -1.34 e"]}, "layers_of_cations_from_the_top": {"coordination": [5.1, 6.9, 6.7, 6.8, 6.8, 6.7, 6.9, 5.1], "bond_A": [2.075, 2.14, 2.146, 2.142, 2.142, 2.146, 2.14, 2.076], "bader_charge_e": [2.59, 2.67, 2.66, 2.67, 2.67, 2.66, 2.67, 2.59]}, "spacings_between_them_A": [1.791, 1.967, 2.004, 1.955, 2.003, 1.967, 1.792], "their_changes_from_the_crystal's_percent": [-1.5, 8.2, 10.2, 7.5, 10.2, 8.2, -1.4], "each_face's_anions_and_any_foreign_ones_inside": {"top": ["1 O on 2 cations at 2.01 Å, -1.26 e", "3 O on 3 cations at 2.11 Å, -1.31 e"], "bottom": ["1 O on 2 cations at 2.01 Å, -1.26 e", "3 O on 3 cations at 2.12 Å, -1.31 e"]}, "cell_A": [[5.308, 0.0, 0.0], [0.0, 6.601, 0.0], [0.0, 0.0, 29.8]], "fractional_positions": {"O": "0.9825 0.1130 0.7654; 0.7683 0.5592 0.7359; 0.2370 0.6110 0.7281; 0.6277 0.8938 0.7009; 0.1183 0.0198 0.6850; 0.7336 0.2996 0.6717; 0.2598 0.3617 0.6619; 0.8653 0.6299 0.6360; 0.3721 0.7735 0.6295; 0.7610 0.0444 0.6040; 0.2411 0.1127 0.5929; 0.6448 0.3739 0.5675; 0.1424 0.5235 0.5654; 0.7445 0.7859 0.5384; 0.2624 0.8533 0.5281; 0.8594 0.1166 0.5009; 0.3596 0.2685 0.4991; 0.7623 0.5318 0.4720; 0.2444 0.5991 0.4617; 0.6422 0.8618 0.4347; 0.1448 0.0112 0.4325; 0.7412 0.2728 0.4072; 0.2609 0.3409 0.3961; 0.8718 0.6120 0.3705; 0.3653 0.7557 0.3641; 0.7599 0.0237 0.3382; 0.2337 0.0860 0.3283; 0.6185 0.3654 0.3149; 0.1283 0.4918 0.2992; 0.7372 0.7748 0.2720; 0.2684 0.8264 0.2641; 0.4823 0.2727 0.2346", "Zr": "0.9682 0.8479 0.7318; 0.0171 0.3369 0.7206; 0.5293 0.5911 0.6788; 0.4606 0.0731 0.6533; 0.9593 0.3375 0.6084; 0.0446 0.8174 0.5918; 0.5443 0.0769 0.5415; 0.4621 0.5642 0.5242; 0.9621 0.8207 0.4759; 0.0441 0.3080 0.4585; 0.5446 0.5681 0.4083; 0.4593 0.0480 0.3917; 0.9607 0.3125 0.3467; 0.0294 0.7946 0.3213; 0.5173 0.0489 0.2794; 0.4683 0.5379 0.2682"}}, "notes_on_the_results": {"doubts": ["This film has left the phase that it was cut from, so its values are those of what it became, and its energy for each area isn't that phase's surface energy. "]}, "run_times": ["a crystal's r²SCAN+rVV10 relaxation in VASP, with steps from PET-MAD, 10 runs (12 to 24 atoms): 274 to 1,537 s each on 16 vCPUs (AMD EPYC, Intel Xeon).", "a search of the faces with the learned potential PET-MAD, 2 runs (48 atoms): 255 to 364 s each on 16 vCPUs (AMD EPYC, Intel Xeon).", "a film's r²SCAN+rVV10 relaxation in VASP, with steps from PET-MAD, 9 runs (48 atoms): 267 to 2,250 s each on 16 vCPUs (AMD EPYC, Intel Xeon).", "relaxations with the learned potential PET-MAD, 2 runs (48 atoms): 107 to 134 s each on 8 vCPUs (AMD EPYC, Intel Xeon).", "a film's single points in VASP, in r²SCAN+rVV10, r²SCAN, PBEsol and the LDA, with Bader's charges by critic2 (48 atoms): 675 s on 16 vCPUs (AMD EPYC).", "a film's one-shot HSE06 single point in VASP, after one in r²SCAN+rVV10 (48 atoms): 739 s on 16 vCPUs (Intel Xeon).", "a film's HSE06 single point in VASP, after one in r²SCAN+rVV10 (48 atoms): 3,419 s on 32 vCPUs (Intel Xeon).", "a crystal's single points in VASP, in r²SCAN+rVV10, r²SCAN, PBEsol and the LDA, with Bader's charges by critic2 (12 atoms): 152 s on 8 vCPUs (Intel Xeon).", "a crystal's one-shot HSE06 single point in VASP, after one in r²SCAN+rVV10, 3 runs (12 atoms): 183 to 213 s each on 8 vCPUs (AMD EPYC).", "a crystal's HSE06 single point in VASP, after one in r²SCAN+rVV10, 3 runs (12 atoms): 835 to 1,148 s each on 32 vCPUs (AMD EPYC).", "a crystal's single points in VASP, in r²SCAN+rVV10, r²SCAN, PBEsol and the LDA, with Bader's charges by critic2, 2 runs (12 atoms): 155 to 179 s each on 16 vCPUs (AMD EPYC).", "a crystal's r²SCAN+rVV10 relaxation in VASP, with steps from PET-MAD, 2 runs (12 atoms): 330 to 446 s each on 8 vCPUs (Intel Xeon)."]}